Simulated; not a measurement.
{"formula": "Ag2CuVTe4", "space_group": "P-42m", "property": "Seebeck coefficient against doping and temperature", "of": {"carriers": "electrons"}, "method": {"name": "Boltzmann equation at a constant relaxation time, on r²SCAN's bands with spin–orbit coupling and without rVV10", "program": "The DFT code and BoltzTraP2 26.3.1", "known_error": "In our tests on 18 doped crystals with gaps under 1 eV in r²SCAN, it missed 76 measured coefficients by 24 μV/K in the median, and nine in ten by under 100."}, "notes": ["BoltzTraP2 interpolated the bands from 214 k-points that symmetry leaves distinct, and misses further points near the edges by about 1 meV.", "The undoped values hang on the gap, and the coefficient above all on the assumption that electrons and holes have the same relaxation time. At 300 K they hold only for a perfect crystal, since a real one's defects can outnumber so few carriers. At 300 K the coefficient can be tens of μV/K off, since the sums count no state over 18 kT from the Fermi level.", "Each mass is that of one parabolic band with as many electrons and the same conductivity or Seebeck coefficient. Those are of the electrons alone, and count the undoped crystal's own among them.", "The values without an axis are for grains of all orientations side by side.", "While one sign of carrier conducts, the coefficient depends on how the relaxation time changes with energy, and not on its length. The second set of values has scattering in proportion to the density of states, which in doped crystals missed measurements by more, nearly always falling short, and sometimes had the wrong sign.", "Doping only moves the Fermi level in the static crystal's bands, which is crude at 10²¹ per cm³. Phonon drag and polarons are left out, and whether the crystal can be so doped or so heated isn't calculated.", "The remaining notes are on the crystal's structure and ground state.", "r²SCAN+rVV10 puts Cu's and Ag's filled d levels too high, so such a compound's gap is typically 0.6 to 1.1 eV too narrow, and can close."], "caution": "Some of these results are doubtful; see the notes after them.", "values": {"net_doping_per_cm3": [1e+18, 1e+19, 1e+20, 1e+21], "seebeck_coefficient_microvolt_per_K": {"300 K": [-708, -510, -313, -134], "600 K": [192, -528, -405, -216], "900 K": [275, 190, -355, -256]}, "seebeck_coefficient_with_scattering_by_density_of_states_microvolt_per_K": {"300 K": [-662, -464, -268, -82], "600 K": [496, 104, -338, -165], "900 K": [322, 341, 152, -207]}, "seebeck_coefficient_by_axis_microvolt_per_K": {"a": {"300 K": [-708, -510, -314, -140], "600 K": [309, -496, -413, -226], "900 K": [309, 250, -324, -263]}, "c": {"300 K": [-708, -510, -312, -127], "600 K": [-164, -567, -396, -205], "900 K": [153, 8, -397, -246]}}, "conductivity_over_relaxation_time_1e18_per_ohm_m_s": {"300 K": [0.0092, 0.092, 0.91, 8.1], "600 K": [0.038, 0.077, 0.72, 6.7], "900 K": [0.55, 0.45, 0.68, 5.9]}, "conductivity_over_relaxation_time_by_axis_1e18_per_ohm_m_s": {"a": {"300 K": [0.0071, 0.071, 0.7, 6.2], "600 K": [0.043, 0.064, 0.58, 5.5], "900 K": [0.64, 0.51, 0.59, 5.0]}, "c": {"300 K": [0.013, 0.13, 1.3, 12], "600 K": [0.028, 0.1, 1.0, 9.2], "900 K": [0.36, 0.33, 0.85, 7.6]}}, "undoped_seebeck_coefficient_microvolt_per_K": {"300 K": 652, "600 K": 378, "900 K": 282}, "undoped_seebeck_coefficient_with_scattering_by_density_of_states_microvolt_per_K": {"300 K": 939, "600 K": 471, "900 K": 320}, "undoped_seebeck_coefficient_by_axis_microvolt_per_K": {"a": {"300 K": 789, "600 K": 438, "900 K": 313}, "c": {"300 K": 68, "600 K": 129, "900 K": 167}}, "undoped_conductivity_over_relaxation_time_1e18_per_ohm_m_s": {"300 K": 7e-05, "600 K": 0.05, "900 K": 0.56}, "undoped_conductivity_over_relaxation_time_by_axis_1e18_per_ohm_m_s": {"a": {"300 K": 8.5e-05, "600 K": 0.06, "900 K": 0.66}, "c": {"300 K": 4e-05, "600 K": 0.029, "900 K": 0.37}}, "undoped_carriers_of_each_sign_per_cm3": {"300 K": 1200000000000000.0, "600 K": 9.7e+17, "900 K": 1.3e+19}, "fermi_level_above_the_conduction_band_bottom_eV": {"300 K": [-0.15, -0.09, -0.03, 0.05], "600 K": [-0.34, -0.24, -0.12, 0.01], "900 K": [-0.4, -0.37, -0.24, -0.05]}, "conductivity_mass_in_electron_masses": {"300 K": [3.1, 3.1, 3.1, 3.5], "600 K": [3.9, 3.9, 3.9, 4.2], "900 K": [4.6, 4.6, 4.6, 4.8]}, "seebeck_mass_in_electron_masses": {"300 K": [5.3, 5.3, 5.2, 5.2], "600 K": [5.4, 5.4, 5.5, 5.5], "900 K": [5.2, 5.2, 5.2, 5.2]}, "highest_power_factor_over_relaxation_time_1e10_W_per_m_K2_s": {"300 K": 15, "600 K": 31, "900 K": 38}, "doping_at_that_power_factor_per_cm3": {"300 K": 8e+20, "600 K": 1e+21, "900 K": 1e+21}, "seebeck_coefficient_at_that_power_factor_microvolt_per_K": {"300 K": -151, "600 K": -216, "900 K": -256}, "gap_of_these_bands_eV": 0.57}, "structure": {"cell": {"a": 6.275, "c": 5.911}, "sites": [["Ag", "2e", 0.5, 0, 0], ["Cu", "1b", 0.5, 0.5, 0.5], ["V", "1d", 0.5, 0.5, 0], ["Te", "4n", 0.2643, 0.2643, 0.2625]], "relaxed_in": "r²SCAN+rVV10", "starting_structure": "a calculated one, made by putting other elements into a structure from the Materials Project or the Crystallography Open Database and relaxing it with the learned potential PET-OMat"}, "ground_state": {"method": "r²SCAN+rVV10", "program": "dft", "energy_above_hull_meV_per_atom": 63, "magnetic_order": "none"}, "notes_on_the_results": {"notes": ["The undoped crystal's own electrons and holes change the coefficient by 10 μV/K or more up to 10¹⁹ per cm³ at 600 K and up to 10²⁰ at 900 K, and the second set's often at heavier doping and lower temperature too. Those values, of which some even have their sign reversed, hang on the gap, and on giving electrons and holes the same relaxation time. r²SCAN usually makes a gap too narrow.", "The bands have a gap of 0.57 eV, against a gap of 0.62 eV without spin–orbit coupling.", "Within 0.3 eV of their bottom, the conduction bands have minima at X (2 valleys), at Γ (one valley, 0.01 eV higher), at Z (one valley, 0.08 eV higher), at Γ (one valley, 0.08 eV higher) and further off at other points. Valleys with a barrier of under 15 meV between them count as one.", "The highest power factor is sought among the dopings of 10¹⁷ to 10²¹ per cm³ that give the coefficient the carriers' own sign, and leave the Fermi level within 0.5 eV of the gap. At 600 and 900 K it is still rising at one of those limits.", "The remaining notes are on the crystal's structure and ground state.", "The crystal's relaxation began in space group Cmm2 with 8 atoms in the primitive cell, and ended within 0.03 Å of the higher symmetry of space group P-42m."]}, "run_times": {"this_property": ["r²SCAN single point, 2 runs (8 atoms): 11 s (36 k-points) and 19 s (180 k-points) on 4 vCPUs (AMD EPYC).", "r²SCAN single point with band energies (8 atoms, 96 k-points, bands at 110 k-points): 19 s on 16 vCPUs (AMD EPYC).", "r²SCAN single point with band energies, 2 runs (8 atoms, 96 k-points): 13 s (bands at 12 k-points) and 27 s (bands at 44 k-points) on 4 vCPUs (AMD EPYC).", "r²SCAN+SOC single point with band energies, 3 runs (8 atoms, 96 k-points): from 15 s (bands at 39 k-points) to 2.2 min (bands at 184 k-points) on 16 vCPUs, summing to 3.1 min.", "BoltzTraP2, band interpolation and Boltzmann transport (8 atoms, 16 bands, 214 irreducible k-points): 7 s on 4 vCPUs (AMD EPYC).", "BoltzTraP2, band interpolation and search for valleys (8 atoms, 16 bands, 214 irreducible k-points): 4 s on 4 vCPUs (AMD EPYC).", "Together these used 61 vCPU-minutes."]}}